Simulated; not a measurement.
{"property": "capture of carriers at a defect's level", "host": "monoclinic HfO₂", "formula": "HfO2", "space_group": "P2_1/c", "defect": "F on a site of O next to Ti on a site of Hf", "symbol": "F_O–Ti_Hf", "level": "(+1/0)", "lies_on": "site 2 of O's 2 kinds (3 Hf at a mean 2.08 Å in the crystal)", "series": ["Capture at the levels of F_O–Ti_Hf in monoclinic HfO₂", "Capture at the (+1/0) level of F_O in monoclinic HfO₂, alone and with a neighbouring defect", "Capture at the (+1/0) level of Ti_Hf in monoclinic HfO₂, alone and with a neighbouring defect"], "method": "Every value is calculated by DFT, and not measured, in our plane-wave PAW DFT code. Each is under its method's name: the screened hybrid HSE06; DD-r²SCAN, which is r²SCAN with a share of 1/ε∞ = 0.22 of unscreened exact exchange; the middle-range hybrid HISS; or plain r²SCAN, whose gap is too narrow. The cell has 144 sites, on r²SCAN's lattice, with one mean-value k-point and smooth cutoffs centred on 510 eV (HSE06 and HISS) and 570 eV (DD-r²SCAN and r²SCAN). Each charge's start came from a search of many sites, shapes and spins in r²SCAN and HSE06, on an earlier build. HSE06 relaxed those starts. To find two states that a downhill path joins, one charge's structure is then given the other charge and relaxed. Each method relaxed both states at those spins, and followed each along the line through the minima, with closed shells kept unpolarised. Lower electronic states were searched for at both minima's structures, and not at the other points. The points take a looser SCF tolerance than the default, which moved a test's energy by under 0.2 meV. Where the carrier leaves its orbital on the defect, the difference of the two curves is extended as a straight line. Levels have Kumagai and Oba's correction (Phys. Rev. B 89, 195205), and count from that method's own band edges. The ions beyond the cell are added, as a second vibration that a point charge displaces, to the relaxation energies, Huang–Rhys factors, light, barriers and cross-sections. Cross-sections follow Alkauskas, Yan and Van de Walle (Phys. Rev. B 90, 075202), on each method's anharmonic curves. All take HSE06's electron–phonon coupling with the bands within 26 meV of the edge, uncorrected for the cell's charge, and a point charge's Sommerfeld factor at HSE06's harmonic mean mass. That analysis is by our own code. There is no spin–orbit coupling, dispersion term, vibrational entropy or narrowing of the gap by vibrations.", "lab_check": {"result": "This kind missed most of the marks that were set before it was compared with measurements. Only its levels passed. The figures are HSE06's, mostly for Si, Ge and GaN, and no gate oxide or silicon nitride was checked.", "levels": "Passed in HSE06 and DD-r²SCAN, and missed in the other two. 55 of 57 were found, and missed by 0.13 eV on average (10% of the gap), and by up to 0.67. DD-r²SCAN's missed by 0.13, HISS's by 0.18 and r²SCAN's by 0.28. Differences within a host missed by 0.14 eV, which is 90% of their mean size, though those over 0.2 eV had the right sign in 93% of pairs. The only three in oxides (Ga₂O₃ and ZnO) were all about 0.4 eV too shallow (34 to 71% of their depth). HSE06's gaps of GaN and AlN are 8% too narrow, and the other hybrids' 5 to 16% too wide. Oxides' gaps may be further off.", "relaxation_energies": "Missed. 20 were too large by 0.17 eV on average (53% of the measured mean), as an offset and not a factor, and the other hybrids' were larger still. In GaN about 0.07 eV of that comes from how the measured ones are defined. Changes within a host were good to 28%, and those over 0.1 eV had the right sign in 96% of pairs. Ten phonon energies were 37% too low, largely as they leave out the ions beyond the cell.", "light": "Missed. All 16 energies were too low, by 0.45 eV on average (17%; DD-r²SCAN's missed by 12% and HISS's by 11%) and by up to 1.3 in ZnO, though changes over 0.2 eV within a host all had the right sign. Ten widths in GaN were within 11% on average, but their order was unreliable.", "cross_sections": "Missed badly. 30 of 44 got a value. The 16 that release under three times their relaxation energy were off by a median factor of 10, and by up to 10⁵. The other 14 were off by a median factor of about 6,000, and by up to 10¹⁰ or more, nearly all too low, as were all 7 at attractive centres.", "barriers": "Missed. The cross-sections' own had a value for only 11, which missed by 0.02 eV on average, or as much as their size. Of the 16 classical barriers on the curves, 8 were under 0.1 eV, and the rest were 0.12 to 2.3 eV. So a high barrier or a small cross-section here doesn't show that the real capture is slow."}, "known_error": "A random sample, of 69 levels of 25 defects, was repeated in HSE06 in a cell about twice as large, at one k-point. In gaps over 2 eV the levels moved by 0.3% of the gap on average, the relaxation energies by 1.5% of their mean and the barriers by 5% of theirs. In narrower gaps those were 1.3%, 7% and 27%, the last mostly in a few cases. Cross-sections typically moved under twofold, but at worst by over 10⁵ (in Ge). By the later, fuller set of those repeats, about one in nine distances between the minima, and one in seven Huang–Rhys factors, moved by 10% or more. Searching 26 crossings in all coordinates changed their barriers by about 20% of their mean, and lowered 5 by over 0.1 eV. In a small cell, VASP's HSE06 repeated 172 sums of the two relaxation energies to 0.3% of their mean in the wider gaps, and to 0.5% in the narrower. In one more it ended in another electronic state, and was 55% higher. A barrier that rests on an extended curve is rough. Searching 61 defects again, with three times the random moves, found a lower state at 7 of their 183 stable charges (4%).", "definitions": "Q is the mass-weighted distance along the straight line from the higher charge's minimum (x = 0) to the lower's (x = 1). A charge's relaxation energy is its energy at the other's structure above its own minimum. Its phonon energy is from the cell's curvature along Q about that minimum, and its Huang–Rhys factor counts the phonons in its relaxation. A barrier on the curves is the least classical energy at which the two states meet, with the carrier at its band's edge. Tunnelling or a crossing off the line can make a real activation energy far lower, and a repulsive centre's field adds to it. Marcus's is (released − λ)²/4λ, for the mean relaxation energy λ, where the two are within twofold. A capture is inverted if it releases more than the final charge's relaxation energy. Light's energies are vertical ones, between the level and that band's edge. They're given where they lie in the gap and both charges keep the carrier on the defect, and don't show that it glows. A width is at half height, for a Gaussian. It takes one vibration along the line for all those in the cell, and so is narrower than they would give wherever soft and stiff ones both take part. A cross-section is for direct capture by many phonons alone, into one final structure, and is the coefficient over √(3kT/m), with the density-of-states mass. It leaves out capture through excited or hydrogen-like states, other vibrations, Auger capture and light, so a real one can be far larger. The carrier is taken to be in its band, though many oxides trap holes by themselves. A host's atom between the sites, with an empty site beside it, has sometimes just swung aside by about 1 Å, with its bonds whole. A small v is a vacancy.", "notes_with_values_in_HSE06_unless_they_name_another_method": ["In this host HSE06 traps a hole with no defect, about 0.11 eV from its band's edge. So a defect binds one only by as much as its level is deeper than that.", "Some of these results are doubtful; see the notes after them."], "band_gap_eV": {"HSE06": 5.72, "DD-r²SCAN": 6.58, "HISS": 6.58, "r²SCAN": 4.59}, "level_above_valence_band_eV": {"HSE06": 3.35, "DD-r²SCAN": 3.65, "HISS": 3.5, "r²SCAN": 2.94}, "distance_between_the_minima_u½Å": {"HSE06": 1.79, "DD-r²SCAN": 1.81, "HISS": 1.79, "r²SCAN": 1.7}, "longest_move_of_an_atom_Å": {"HSE06": 0.13, "DD-r²SCAN": 0.14, "HISS": 0.14, "r²SCAN": 0.13}, "part_of_each_relaxation_energy_from_ions_beyond_the_cell_eV": 0.28, "states": [{"charge": 1, "net_spin_μB": 0, "structure_in_HSE06": "One F lies on a 3-fold site of O, with 1 Ti at 2.14 Å, 2 Hf at 2.19 to 2.27 Å and 7 O at 2.47 to 2.78 Å. One Ti lies on a 7-fold site of Hf, with 6 O at 1.86 to 2.28 Å and 1 F at 2.14 Å. Those two atoms are 2.14 Å apart.", "relaxation_energy_eV": {"HSE06": 1.07, "DD-r²SCAN": 1.11, "HISS": 1.17, "r²SCAN": 0.96}, "phonon_energy_meV": {"HSE06": 48, "DD-r²SCAN": 49, "HISS": 51, "r²SCAN": 46}, "Huang_Rhys_factor": {"HSE06": 20.0, "DD-r²SCAN": 21.0, "HISS": 21.0, "r²SCAN": 18.0}}, {"charge": 0, "net_spin_μB": 1, "structure_in_HSE06": "One F lies on a 3-fold site of O, with 1 Ti at 2.13 Å, 2 Hf at 2.16 to 2.25 Å and 6 O at 2.48 to 2.79 Å. One Ti lies on a 7-fold site of Hf, with 6 O at 2.02 to 2.24 Å and 1 F at 2.13 Å. Those two atoms are 2.13 Å apart.", "relaxation_energy_eV": {"HSE06": 1.11, "DD-r²SCAN": 1.16, "HISS": 1.23, "r²SCAN": 0.97}, "phonon_energy_meV": {"HSE06": 45, "DD-r²SCAN": 46, "HISS": 48, "r²SCAN": 44}, "Huang_Rhys_factor": {"HSE06": 22.0, "DD-r²SCAN": 23.0, "HISS": 23.0, "r²SCAN": 19.0}}], "electron_capture": {"reaction": "F_O–Ti_Hf(+1) + e⁻ → F_O–Ti_Hf(0)", "centre": "attractive", "energy_released_eV": {"HSE06": 2.37, "DD-r²SCAN": 2.93, "HISS": 3.08, "r²SCAN": 1.65}, "barrier_rests_on_an_extended_curve_in": "r²SCAN", "Marcus's_barrier_eV": {"HSE06": 0.37, "DD-r²SCAN": 0.7, "HISS": 0.73, "r²SCAN": 0.12}, "emitted_light_eV": {"HSE06": 1.25, "DD-r²SCAN": 1.76, "HISS": 1.85, "r²SCAN": 0.68}, "its_width_at_0_K_eV": {"HSE06": 0.59, "DD-r²SCAN": 0.61, "HISS": 0.63, "r²SCAN": 0.54}, "absorbed_light_that_frees_the_carrier_eV": {"HSE06": 3.44, "DD-r²SCAN": 4.04, "HISS": 4.25, "r²SCAN": 2.61}, "doubts_on_the_cross_section": "With the coupling at F_O–Ti_Hf(+1) instead, HSE06 gives 1.6e-17 cm². An attractive centre often captures much faster through its hydrogen-like states.", "direct_multiphonon_cross_section_at_300_K_cm²": {"HSE06": 1.7e-16, "DD-r²SCAN": 4.5e-19, "HISS": 3.1e-19, "r²SCAN": 1.7e-14}, "its_range_among_the_hybrids_in_decades": 2.7, "in_HSE06": {"coupling_eV_per_u½Å": 0.059, "coupling_taken_at": "F_O–Ti_Hf(0)", "Sommerfeld_factor_at_300_K": 10.0, "coefficient_at_300_K_cm³_per_s": 1.6e-09, "cross_section_cm²": {"150 K": 1.2e-16, "450 K": 3.8e-16}, "its_activation_energy_near_300_K_eV": 0.04}}, "hole_capture": {"reaction": "F_O–Ti_Hf(0) + h⁺ → F_O–Ti_Hf(+1)", "centre": "neutral", "energy_released_eV": {"HSE06": 3.35, "DD-r²SCAN": 3.65, "HISS": 3.5, "r²SCAN": 2.94}, "Marcus's_barrier_eV": {"HSE06": 1.17, "DD-r²SCAN": 1.39, "HISS": 1.1, "r²SCAN": 1.01}, "emitted_light_eV": {"HSE06": 2.28, "DD-r²SCAN": 2.54, "HISS": 2.32, "r²SCAN": 1.98}, "its_width_at_0_K_eV": {"HSE06": 0.56, "DD-r²SCAN": 0.57, "HISS": 0.59, "r²SCAN": 0.53}, "absorbed_light_that_frees_the_carrier_eV": {"HSE06": 4.47, "DD-r²SCAN": 4.82, "HISS": 4.73, "r²SCAN": 3.9}, "doubts_on_the_cross_section": "In HSE06 the capture releases over three times its relaxation energy, where one vibration gives far too little, and other routes usually take over.", "direct_multiphonon_cross_section_at_300_K_cm²": {"HSE06": "under 1e-24", "DD-r²SCAN": "under 1e-24", "HISS": "under 1e-24", "r²SCAN": "under 1e-24"}, "in_HSE06": {"coupling_eV_per_u½Å": 0.0053, "coupling_taken_at": "F_O–Ti_Hf(+1)", "Sommerfeld_factor_at_300_K": 1.0}}, "agreement_between_methods": {"the_level_lies": {"in the gap's upper half": "HSE06, DD-r²SCAN, HISS and r²SCAN"}, "the_lower_barrier_on_the_curves_is": {"the electron's": "HSE06, DD-r²SCAN, HISS and r²SCAN"}, "the_electron's_capture_is": {"inverted": "HSE06, DD-r²SCAN, HISS and r²SCAN"}, "the_hole's_capture_is": {"inverted": "HSE06, DD-r²SCAN, HISS and r²SCAN"}, "range_of_λ_among_the_hybrids_as_percent_of_its_mean": 9}, "atoms_in_HSE06": {"orbital_that_takes_the_carrier": "By Löwdin's projections at x = 0.5 and one k-point, which can make like atoms differ, it has 84% on Ti1 (mostly d), and 0% on the half of the atoms that is furthest from the defect.", "bonds_and_near_distances_that_change_most_Å_from_+1_to_0": ["O1–Ti1 1.864 → 2.022", "O2–Ti1 1.940 → 2.087", "O1–Hf4 2.152 → 2.036", "Hf3–O3 2.340 → 2.226", "O3–Ti1 2.039 → 2.149", "O5–Ti1 2.106 → 2.197"], "columns": "atom | place at x = 0, in Å from the defect's middle | move to x = 1, in Å | moments at x = 0 and 1, in μB | Bader charges likewise", "nearest_atoms": ["F1 | -0.87 -0.61 -0.13 | -0.05 0.00 0.00 | 0.00 0.01 | -0.81 -0.81", "Ti1 | 0.87 0.61 0.13 | -0.02 -0.06 -0.05 | 0.00 0.88 | 2.43 2.11", "O1 | -0.36 1.85 0.79 | -0.04 0.10 0.04 | 0.00 0.02 | -1.27 -1.34", "O2 | 2.28 1.56 -0.80 | 0.07 0.04 -0.10 | 0.00 0.02 | -1.33 -1.39", "O3 | 1.38 -0.87 1.43 | 0.02 -0.09 0.08 | 0.00 0.01 | -1.36 -1.40", "O4 | 0.04 1.10 -1.67 | 0.00 0.00 -0.07 | 0.00 0.00 | -1.32 -1.35", "O5 | 1.91 1.54 1.71 | 0.01 0.00 0.01 | 0.00 0.01 | -1.36 -1.39", "Hf1 | -2.20 -2.20 0.59 | 0.00 0.00 0.00 | 0.00 0.00 | 2.79 2.79", "Hf2 | -1.70 0.09 -2.12 | 0.00 0.01 0.00 | 0.00 0.00 | 2.79 2.78", "O6 | 1.83 -1.05 -1.10 | 0.02 -0.02 0.00 | 0.00 0.01 | -1.38 -1.40", "O7 | -3.15 -1.08 -1.07 | -0.02 0.00 0.00 | 0.00 0.00 | -1.41 -1.41", "O9 | -0.43 -3.17 0.79 | 0.00 0.00 0.00 | 0.00 0.00 | -1.36 -1.36", "Hf3 | 0.31 -2.53 2.70 | 0.02 0.01 0.00 | 0.00 0.00 | 2.77 2.77", "Hf4 | -2.12 3.05 0.52 | 0.03 -0.01 0.02 | 0.00 0.00 | 2.78 2.77"]}, "curves_in_HSE06": {"columns": "x | Q in u½Å | the cell's energy in eV above its own minimum, of F_O–Ti_Hf(+1) | of F_O–Ti_Hf(0). Brackets mark a point that the curve leaves out, as one charge's electrons are changing their state there or before it, and a dash one that wasn't obtained.", "points": ["-1.56 | -2.80 | 2.626 | –", "-1.18 | -2.12 | 1.422 | (3.710)", "-0.80 | -1.43 | 0.619 | 2.803", "-0.41 | -0.73 | 0.153 | 1.689", "0.00 | 0.00 | 0.000 | 0.831", "0.25 | 0.45 | 0.053 | 0.461", "0.50 | 0.89 | 0.207 | 0.202", "0.75 | 1.34 | 0.455 | 0.050", "1.00 | 1.79 | 0.790 | 0.000", "1.42 | 2.53 | 1.535 | 0.135", "1.88 | 3.37 | 2.621 | 0.595", "2.36 | 4.22 | 4.006 | 1.399", "2.86 | 5.11 | 5.752 | 2.603"]}, "host_crystal": {"primitive_cell_Å": ["5.1136 0.0000 -0.0068", "0.0000 5.1816 0.0000", "-0.8647 0.0000 5.2237"], "supercell_matrix": [[-1, 2, -1], [1, 2, 1], [2, -1, -1]], "nearest_image_Å": 12.4, "means_over_directions_in_r²SCAN": {"optical_permittivity": 4.55, "static_permittivity": 17.6, "mean_longitudinal_optical_phonon_meV": 83}, "masses_of_one_band_and_valley_in_HSE06": {"electron": {"density_of_states": 1.6, "harmonic_mean": 1.3}, "hole": {"density_of_states": 3.1, "harmonic_mean": 2.7}}}, "notes_on_the_results": {"notes_with_values_in_HSE06_unless_they_name_another_method": ["This F_O–Ti_Hf(0) lies 0.06 eV above the lowest that was found at that charge. The level between the two charges' lowest states is at 3.30 eV from the valence band's edge."]}, "run_times": ["HSE06 relaxation and search for lower electronic states in our DFT code, 3 runs (144 atoms): 28 to 60 s each on one H100.", "HSE06 in our DFT code: both charges' relaxations, the points of both curves, and the searches for lower electronic states (144 atoms): 355 s on one H100.", "HSE06 relaxation of the perfect supercell, and band edges in the primitive cell, in our DFT code (144 atoms): 19 s on one H200.", "HSE06 electron–phonon couplings with the band edges in our DFT code (144 atoms): 182 s on one H100.", "DD-r²SCAN in our DFT code: both charges' relaxations, the points of both curves, and the searches for lower electronic states (144 atoms): 471 s on one H100.", "DD-r²SCAN relaxation of the perfect supercell, and band edges in the primitive cell, in our DFT code (144 atoms): 26 s on one H200.", "HISS in our DFT code: both charges' relaxations, the points of both curves, and the searches for lower electronic states (144 atoms): 376 s on one H100.", "HISS relaxation of the perfect supercell, and band edges in the primitive cell, in our DFT code (144 atoms): 49 s on one H200.", "r²SCAN in our DFT code: both charges' relaxations, the points of both curves, and the searches for lower electronic states (144 atoms): 1,486 s on 32 vCPUs (AMD EPYC 9755).", "r²SCAN relaxation of the perfect supercell, and band edges in the primitive cell, in our DFT code (144 atoms): 21 s on 32 vCPUs (AMD EPYC)."]}